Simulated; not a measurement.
{"formula": "Sc2ZnGa3", "space_group": "P3m1", "property": "relaxed structure and formation energy", "method": {"name": "r²SCAN", "program": "dft", "known_error": "On alloys and other crystals with few anions or none in our tests, it missed measured formation enthalpies by 0.05 eV per atom and volumes by 1.5% on average. Its competing phases and elements may have used one too. Put on one zero, their energies agreed within 0.13 meV per atom in nine of ten, but about one magnetic run in fifty ended in another state."}, "notes": ["A learned potential took the relaxation's first steps, and DFT finished it. No distortion of lower symmetry was looked for, except any that an order of spins or orbitals brings, so the crystal may be unstable against one.", "The hull is built from a list of measured and predicted phases of these elements, in the same method. Most of those were relaxed by a learned potential and then loosely by DFT, which in a few left the potential's cell as it was.", "In our tests the cohesive energies of 22 transition metals missed by 0.4 eV per atom on average, and a compound carries its elements' errors in proportion.", "The states at the Fermi level are averaged over about 0.1 eV.", "A label such as Sc1 counts that element's sites, in the structure's order.", "The formation energy is relative to hcp Sc (ferromagnetic in r²SCAN, unlike the real metal; the moments lower that metal by about 40 meV per Sc atom), hcp Zn and α-Ga."], "values": {"formation_energy_eV_per_atom": -0.62, "energy_above_hull_meV_per_atom": 1, "cohesive_energy_eV_per_atom": 3.63, "band_gap_eV": 0.0, "states_at_fermi_level_per_eV_per_atom": 0.43, "unenhanced_sommerfeld_coefficient_mJ_per_K2_per_mol_of_atoms": 1.02, "density_g_per_cm3": 5.79, "volume_Å3_per_atom": 17.41, "magnetic_order": "none", "dimensions_of_bonding": 3, "is_polar": true, "nearest_neighbours_Å": {"Zn–Ga": 2.5, "Ga–Ga": 2.52, "Sc–Zn": 2.84, "Sc–Ga": 2.86}, "neighbours": {"Sc1": "3 Zn at 2.84 Å, 9 Ga (3 at 2.86, 3 at 3.04 and 3 at 3.12 Å) and 2 Sc at 3.22 and 3.34 Å", "Sc2": "9 Ga (3 at 2.86, 3 at 2.87 and 3 at 3.13 Å), 3 Zn at 3.08 Å and 2 Sc at 3.22 and 3.34 Å", "Zn": "4 Ga (3 at 2.50 and 1 at 2.82 Å) and 6 Sc (3 at 2.84 and 3 at 3.08 Å)", "Ga1": "3 Ga at 2.52 Å, 1 Zn at 2.82 Å and 6 Sc (3 at 2.86 and 3 at 3.13 Å)", "Ga2": "3 Zn at 2.50 Å, 6 Sc (3 at 2.87 and 3 at 3.04 Å) and 1 Ga at 2.89 Å", "Ga3": "4 Ga (3 at 2.52 and 1 at 2.89 Å) and 6 Sc (3 at 2.86 and 3 at 3.12 Å)"}, "lowest_mixture_of_other_formulas": [{"formula": "ScGa2", "space_group": "Imma", "share_of_atoms": 0.5, "formation_energy_eV_per_atom": -0.624, "structure_is_from": "the Materials Project"}, {"formula": "ScZnGa", "space_group": "P6_3mc", "share_of_atoms": 0.5, "formation_energy_eV_per_atom": -0.617, "structure_is_from": "our own calculations"}], "energy_above_that_mixture_meV_per_atom": 1}, "structure": {"cell": {"a": 4.287, "c": 6.563}, "sites": [["Sc", "1a", 0, 0, 0], ["Sc", "1a", 0, 0, 0.4913], ["Zn", "1b", "1/3", "2/3", 0.2126], ["Ga", "1b", "1/3", "2/3", 0.7825], ["Ga", "1c", "2/3", "1/3", 0.2702], ["Ga", "1c", "2/3", "1/3", 0.7104]], "relaxed_in": "r²SCAN", "before_relaxation": {"source": "a guess, made by putting other elements into another crystal's structure, and relaxing or resizing it with learned potentials", "space_group": "P3m1", "cell": {"a": 4.274, "c": 6.637}, "sites": [["Sc", "1a", 0, 0, 0], ["Sc", "1a", 0, 0, 0.4934], ["Zn", "1b", "1/3", "2/3", 0.2101], ["Ga", "1b", "1/3", "2/3", 0.7923], ["Ga", "1c", "2/3", "1/3", 0.2732], ["Ga", "1c", "2/3", "1/3", 0.7005]]}}, "notes_on_the_results": {"notes": ["Learned potentials relaxed some other structures of this formula and put them higher, and DFT didn't calculate them, so one may still be lower. The nearest is in space group Fmmm, and is estimated to lie about 15 meV per atom higher.", "The relaxed crystal is itself among the listed phases, one built by analogy with a form of Lu₂CuGa₃.", "No lower state came from starting with parallel or opposed spins."]}, "run_times": {"relaxation_and_ground_state": ["The learned potential PET-MAD, first guess at the structure, which DFT may not use (6 atoms): 12 s on 4 vCPUs (AMD EPYC).", "r²SCAN single point, 10 runs: from 10 s (6 atoms, 384 k-points, light settings) to 17 s (12 atoms, 192 k-points, spin-polarised, light settings) on 4 vCPUs (AMD EPYC), summing to 2.5 min.", "r²SCAN single point, 2 runs (12 atoms, spin-polarised, light settings): 15 s (192 k-points) and 15 s (256 k-points) on 16 vCPUs (AMD EPYC).", "r²SCAN relaxation (6 atoms, 450 k-points, 6 steps): 23 s on 4 vCPUs (AMD EPYC).", "r²SCAN single point with band energies (6 atoms, 450 k-points, bands at 254 k-points): 37 s on 4 vCPUs (AMD EPYC).", "Together these used 23 vCPU-minutes."]}}